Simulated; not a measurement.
{"formula": "YAg3S3", "space_group": "R-3", "property": "lattice thermal conductivity", "of": {"temperature_K": 300}, "method": {"name": "the phonons' Boltzmann equation with three-phonon, four-phonon and isotope scattering, and wave-like tunnelling between branches, on forces from r²SCAN", "program": "The DFT code, phono3py 4.13 and FourPhonon 1.3, with our own scripts for the force constants", "known_error": "In our tests near 300 K, some in PBEsol, crystals that were too anharmonic for this method or had imaginary modes came out at 0.3 to 4 times the measured value."}, "notes": ["The crystal is taken as perfectly ordered, and any mixing of its elements on one kind of site, as in a solid solution, would usually lower the conductivity, and greatly if their masses differ widely.", "Wavevectors q are in the reciprocal axes of the conventional cell.", "The remaining notes are on the crystal's structure and ground state.", "r²SCAN puts Cu's and Ag's filled d levels too high, so such a compound's gap is typically 0.6 to 1.1 eV too narrow, and can close."], "caution": "Some of these results are doubtful; see the notes after them.", "structure": {"cell": {"a": 7.231, "c": 19.926}, "sites": [["Ag", "18f", 0.0065, 0.2448, 0.1162], ["Y", "6c", 0, 0, 0.3368], ["S", "18f", 0.0065, 0.388, 0.9207]], "relaxed_in": "r²SCAN", "starting_structure": "a calculated one from the Alexandria database"}, "values": {"conductivity_W_per_m_K": null}, "ground_state": {"method": "r²SCAN", "program": "dft", "energy_above_hull_meV_per_atom": 31, "magnetic_order": "none"}, "notes_on_the_results": {"notes": ["The conductivity isn't settled, since at 300 K the calculated widths of its phonons are on average 39.8% of their frequencies, counting none as over 100%, and we trust this perturbation theory only up to 8%. Without four-phonon scattering, whose calculated rates are unsure once they are so high, the mean width would be 25.3%. The fitted force constants give no imaginary phonon.", "The solution itself came to 0.33 W/(m K), as a mean over directions. That and the figures below may be far off, and count as no values. In our tests, crystals that were too anharmonic mostly came out at 0.4 to 0.9 times their measured conductivities, but CuI at 4 times. The force constants were fitted to the forces in 100 randomly displaced supercells, with Born charges found by perturbation theory with r²SCAN.", "By direction, the solution came to 0.37 W/(m K) in the plane of a and b, and 0.24 along c.", "The heat capacity is 1.83 MJ/(m³ K). In displacements as large as classical thermal motion's, the cubic forces are 26% of the harmonic ones. The strongest bonds set that figure, which says little of a loosely held atom. Over all the modes, most of which carry little heat, the phonons' widths are on average 39.8% of their frequencies, and would be 25.3% without four-phonon scattering. Four-phonon collisions make 35% of the scattering of those that carry the heat.", "Half of the heat is carried by phonons below 92 cm⁻¹, and nine tenths below 266, in a spectrum that reaches 309 and whose widest gap runs from 184 to 223. Half is carried by free paths of over 0.20 nm, in modes that hold 7.8% of the heat capacity. Half is carried by phonons that are faster than 1.0 km/s, and half by those that live longer than 0.21 ps. These medians follow whichever modes still carry the heat, so more scattering can raise them.", "By frequency, in steps of 50 cm⁻¹ from zero, the shares of the heat are 32, 22, 17, 6, 8 and 15%, with 1% above 300. By branch, counted from the lowest at each wavevector, the first 6 carry 7, 12, 7, 1, 2 and 1%, and the other 36 together 71%.", "These are the 8 modes with the largest shares of the heat on this mesh of 729 wavevectors, each with its number of equivalent wavevectors, its frequency, speed and lifetime, and their joint share: branch 2 at q = (1/9, 0, 0), ×6, 12 cm⁻¹, 2.0 km/s, 3.6 ps, 5.8%; branch 3 at q = (0, 0, 1/3), ×2, 20 cm⁻¹, 3.4 km/s, 3.5 ps, 5.5%; branch 2 at q = (1/9, 0, 1/3), ×6, 14 cm⁻¹, 1.6 km/s, 1.6 ps, 1.3%; branch 1 at q = (1/9, 0, 1/3), ×6, 14 cm⁻¹, 1.9 km/s, 0.92 ps, 1.1%; branch 2 at q = (0, 1/9, 1/3), ×6, 14 cm⁻¹, 1.6 km/s, 1.2 ps, 1.1%; branch 1 at q = (1/9, 0, 0), ×6, 6 cm⁻¹, 1.3 km/s, 1.5 ps, 1.1%; branch 1 at q = (0, 1/9, 1/3), ×6, 11 cm⁻¹, 1.8 km/s, 0.89 ps, 1.0%; branch 2 at q = (1/9, 0, 2/3), ×6, 18 cm⁻¹, 1.9 km/s, 0.81 ps, 0.8%. The modes nearest Γ also stand for the longer waves that the mesh misses, so their shares, and those of the lowest frequencies, depend on the mesh. The four-phonon rates are sampled at random, so the lifetime and share of a mode that is scattered mostly that way can be far off.", "It would be 11% higher without four-phonon scattering, the same with one isotope of each element, and the same by relaxation times. Tunnelling between modes gives 84% of it, or 0.28 W/(m K), which is left out of the shares of the heat above. In grains of 100 nm, whose walls scatter every phonon, it is 0.33 W/(m K), or 100% as much. That includes 0.28 W/(m K) of tunnelling, which was calculated again with the walls' scattering added to the modes' widths. Of the heat in those grains, tunnelling aside, half is carried below 93 cm⁻¹ and nine tenths below 266, and the lowest three branches carry 24%. With tunnelling, the conductivity within such a grain is 0.37 W/(m K) along a, 0.37 along b and 0.24 along c. Tunnelling isn't calculated again for the mean values without four-phonon scattering and with one isotope of each element, but is held at 0.28 W/(m K).", "By the fitted force constants, the lowest optical mode at Γ is 26 cm⁻¹, with 93% of its kinetic energy on Ag; and the lowest mode of the waves that double the cell, at q = (0, 0, 3/2), is 12 cm⁻¹, with 78% of its kinetic energy on Ag and 13% on S. Under 40 cm⁻¹ the fit can be off by tens of cm⁻¹, and can hide a weak instability. A mode can be low because its atoms are heavy, so these shares needn't show which atom is held most loosely.", "At 300 K its phonons are strongly damped. Heat then also shifts their frequencies, which is left out, and can change the value by a third or more.", "A separate calculation of its harmonic spectrum, by frozen waves, found no imaginary mode at its own wavevectors.", "The remaining notes are on the crystal's structure and ground state.", "The crystal's relaxation moved far from the starting structure."]}, "run_times": {"this_property": ["Drawing of randomly displaced supercells: 1 s on 4 vCPUs (AMD EPYC).", "r²SCAN single point, 104 runs: from 9 s (42 atoms, 12 k-points) to 30 s (70 atoms, 12 k-points) on 16 vCPUs, summing to 29 min.", "r²SCAN DFPT permittivity and Born charges with their ground state (14 atoms, 4×4×4 k-mesh, further k-points of its own for the field's response): 62 s on 16 vCPUs (AMD EPYC).", "phono3py and FourPhonon, phonon Boltzmann transport with three-phonon scattering and randomly sampled four-phonon processes, after a fit of force constants to given forces (14 atoms, 729 three-phonon q-points): 7.3 min on 16 vCPUs (AMD EPYC).", "Together these used 10 vCPU-hours."]}}